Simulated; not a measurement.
{"formula": "Hf3Ti4Bi2", "space_group": "C2/m", "property": "electric field gradients and quadrupole couplings", "method": {"name": "r²SCAN", "program": "dft", "known_error": "In our tests on 74 crystals, none a known magnet or with a U, 83 quadrupole couplings lay typically 10% from the measured ones, but small ones can be far off, and in four salts with nearly degenerate d orbitals Fe's Mössbauer splittings were mostly 1.6 to 3 times too large."}, "notes": ["The gradients are for atoms at rest. Vzz is the tensor's principal value of largest size. A coupling is the size of eQVzz/h, for the isotope's tabulated quadrupole moment Q (Stone, IAEA, INDC(NDS)-0833, 2021, and for Bi arXiv:2503.19488). A site's number counts its element's sites in the structure's order. The gradients are calculated with harder PAW data than usual, which can change the gradients at elements other than Bi by about a tenth.", "Spin–orbit coupling is left out, which can move the gradients at and beside Hf and Bi. In our tests it moved some heavy elements' by next to nothing, and Bi's in Bi₂Se₃ by over half.", "The gradients are those of the magnetic state, whose order, uneven filling of the orbitals or slight distortion can give a site a gradient or an asymmetry that the structure's symmetry forbids. Where it makes a site's atoms differ, the largest is given. An NQR line leaves out the hyperfine field of that order, which would split it.", "The remaining notes are on the crystal's structure and ground state.", "r²SCAN can give a metal moments that are too large, or that the real one lacks, and can choose the wrong order."], "caution": "Some of these results are doubtful; see the notes after them.", "values": {"sites": {"Hf1": {"Vzz_1e21_V_per_m2": -38.6, "asymmetry": 0.05, "isotope": "177Hf", "quadrupole_coupling_size_MHz": 3145, "highest_NQR_line_MHz": 674}, "Hf2": {"Vzz_1e21_V_per_m2": -17.3, "asymmetry": 0.7, "isotope": "177Hf", "quadrupole_coupling_size_MHz": 1407, "highest_NQR_line_MHz": 286}, "Ti1": {"Vzz_1e21_V_per_m2": -3.81, "asymmetry": 0.85, "isotope": "49Ti", "quadrupole_coupling_size_MHz": 22.8, "highest_NQR_line_MHz": 4.5}, "Ti2": {"Vzz_1e21_V_per_m2": 1.56, "asymmetry": 0.26, "isotope": "49Ti", "quadrupole_coupling_size_MHz": 9.31, "highest_NQR_line_MHz": 1.98}, "Bi": {"Vzz_1e21_V_per_m2": -16.1, "asymmetry": 0.72, "Vzz_axis": "along b", "isotope": "209Bi", "quadrupole_coupling_size_MHz": 164, "highest_NQR_line_MHz": 26.2}}}, "structure": {"cell": {"a": 10.504, "b": 3.75, "c": 9.973, "beta": 109.37}, "sites": [["Hf", "2a", 0, 0, 0], ["Hf", "4i", 0.35, 0, 0.4583], ["Ti", "4i", 0.0017, 0, 0.68], ["Ti", "4i", 0.3343, 0, 0.1042], ["Bi", "4i", 0.3226, 0, 0.7742]], "relaxed_in": "r²SCAN", "starting_structure": "a calculated one from the Alexandria database"}, "ground_state": {"method": "r²SCAN", "program": "dft", "energy_above_hull_meV_per_atom": 88, "magnetic_order": "antiferromagnetic"}, "notes_on_the_results": {"notes": ["By Löwdin's projections, Bi's p orbital along the axis of Vzz holds 1.24 electrons, and the two across it 1.24 each on average. These counts move charge from anions to cations, so they compare only between sites with like neighbours, and to about 0.03 electron. In our tests an imbalance of under 0.2 electron followed the gradient poorly.", "At Hf1, Hf2, Ti1 and Ti2, a coarser mesh of k-points may change the gradient by up to a quarter, or by 0.04 × 10²¹ V/m² where it is small.", "Where the asymmetry is near 1, Vzz's sign and axis say little."]}, "run_times": {"this_property": ["r²SCAN single point with electric field gradients (18 atoms, 528 k-points, spin-polarised, 800 eV cutoff): 7.9 min on 32 vCPUs (Intel Xeon).", "r²SCAN single point with electric field gradients (18 atoms, 240 k-points, spin-polarised, 800 eV cutoff): 4.6 min on 16 vCPUs (Intel Xeon).", "r²SCAN single point (18 atoms, 270 k-points, spin-polarised): 2.7 min on 16 vCPUs (Intel Xeon).", "Together these used 6.2 vCPU-hours."]}}